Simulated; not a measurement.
{"formula": "Ba4TiP4", "space_group": "P-43n", "property": "lattice thermal conductivity", "of": {"temperature_K": 600}, "method": {"name": "the phonons' Boltzmann equation with three-phonon, four-phonon and isotope scattering, and wave-like tunnelling between branches, on forces from r²SCAN+rVV10", "program": "The DFT code, phono3py 4.13 and FourPhonon 1.3, with our own scripts for the force constants", "known_error": "In our test of r²SCAN near 300 K on 7 crystals with such strongly damped phonons, it was typically a factor of 1.4 from the measured value, and mostly too low."}, "notes": ["The conductivity is a mean over directions, for the perfect lattice as it is at 0 K, whether or not that survives to this temperature.", "The force constants were fitted to the forces in 20 randomly displaced supercells, with Born charges found by perturbation theory with r²SCAN.", "The strongest bonds set the cubic forces' share, which says little of a loosely held atom.", "The carriers' medians are weighted by the heat that each mode carries, and that of the free path needn't be the product of the other two. These medians follow whichever modes still carry the heat, so more scattering can raise them.", "Branches are counted from the lowest at each wavevector.", "The phonons' mesh has 125 wavevectors, and a listed mode's share of the heat is that of all its equivalent wavevectors together. The modes nearest Γ also stand for the longer waves that the mesh misses, so their shares, and those of the lowest frequencies, depend on the mesh.", "Tunnelling between branches is in the conductivity, and is left out of the shares of the heat and of the medians.", "An element's sites are numbered in the order in which the structure lists them.", "Wavevectors q are in the reciprocal axes of the conventional cell.", "The remaining notes are on the crystal's structure and ground state.", "The gap in r²SCAN+rVV10 is typically 20 to 30% too narrow, by our tests."], "caution": "Some of these results are doubtful; see the notes after them.", "values": {"conductivity_W_per_m_K": 1.1, "isotopically_pure_conductivity_W_per_m_K": 1.1, "conductivity_in_100_nm_grains_W_per_m_K": 0.76, "frequency_below_which_heat_is_carried_in_100_nm_grains_cm-1": {"50%": 28, "90%": 49}, "percent_of_heat_by_the_lowest_three_branches_in_100_nm_grains": 72, "lattice_thermal_diffusivity_mm2_per_s": 0.83, "isochoric_heat_capacity_MJ_per_m3_K": 1.28, "heat_carriers": {"median_free_path_nm": 51, "median_speed_km_per_s": 2.0, "median_lifetime_ps": 20, "percent_of_heat_capacity_that_carries_half_the_heat": 0.32}, "frequency_below_which_heat_is_carried_cm-1": {"50%": 27, "90%": 43}, "percent_of_heat_by_frequency_cm-1": {"0 to 10": 13, "10 to 20": 13, "20 to 30": 40, "30 to 40": 20, "40 to 50": 8, "50 to 60": 2, "over 60": 4}, "percent_of_heat_by_branch": {"1": 29, "2": 22, "3": 31, "4": 4, "5": 2, "6": 2, "7 to 216": 10}, "modes_that_carry_the_most_heat": [{"branch": 3, "at": "q = (1/5, 1/5, 0)", "equivalent_wavevectors": 12, "frequency_cm-1": 29, "speed_km_per_s": 3.9, "lifetime_ps": 22, "percent_of_heat": 11.3}, {"branch": 3, "at": "q = (1/5, 0, 0)", "equivalent_wavevectors": 6, "frequency_cm-1": 22, "speed_km_per_s": 4.2, "lifetime_ps": 21, "percent_of_heat": 7.5}, {"branch": 3, "at": "q = (1/5, 1/5, 1/5)", "equivalent_wavevectors": 8, "frequency_cm-1": 34, "speed_km_per_s": 3.7, "lifetime_ps": 25, "percent_of_heat": 7.1}, {"branch": 1, "at": "q = (1/5, 1/5, 0)", "equivalent_wavevectors": 12, "frequency_cm-1": 14, "speed_km_per_s": 2.0, "lifetime_ps": 49, "percent_of_heat": 6.8}, {"branch": 2, "at": "q = (1/5, 0, 0)", "equivalent_wavevectors": 6, "frequency_cm-1": 10, "speed_km_per_s": 1.9, "lifetime_ps": 85, "percent_of_heat": 6.5}, {"branch": 1, "at": "q = (1/5, 0, 0)", "equivalent_wavevectors": 6, "frequency_cm-1": 10, "speed_km_per_s": 1.9, "lifetime_ps": 85, "percent_of_heat": 6.5}, {"branch": 1, "at": "q = (2/5, 1/5, 0)", "equivalent_wavevectors": 24, "frequency_cm-1": 22, "speed_km_per_s": 1.9, "lifetime_ps": 29, "percent_of_heat": 5.6}, {"branch": 2, "at": "q = (2/5, 1/5, 0)", "equivalent_wavevectors": 24, "frequency_cm-1": 25, "speed_km_per_s": 2.3, "lifetime_ps": 14, "percent_of_heat": 3.8}], "heat_capacity_weighted_anharmonic_linewidth_percent_of_frequency": 6.2, "cubic_forces_at_classical_thermal_displacements_percent_of_harmonic": 26, "four_phonon_percent_of_heat_carrying_phonons_scattering": 11, "tunnelling_percent_of_conductivity": 26}, "structure": {"cell": {"a": 13.169}, "sites": [["Ba", "8e", 0.1493, 0.1493, 0.1493], ["Ba", "24i", 0.0911, 0.3508, 0.8634], ["Ti", "2a", 0, 0, 0], ["Ti", "6c", 0.25, 0.5, 0], ["P", "8e", 0.3952, 0.3952, 0.3952], ["P", "24i", 0.1039, 0.3501, 0.6109]], "relaxed_in": "r²SCAN+rVV10", "starting_structure": "a measured one from the Crystallography Open Database"}, "ground_state": {"method": "r²SCAN+rVV10", "program": "dft", "energy_above_hull_meV_per_atom": 0, "magnetic_order": "none"}, "notes_on_the_results": {"notes": ["The conductivity would be 9% higher without four-phonon scattering, and unchanged in the relaxation-time approximation.", "Our own correction for the longest sound waves, which phono3py's mesh samples poorly, gives 14% of the conductivity.", "The grains' walls are taken to scatter every phonon. The conductivity in grains includes 0.27 W/(m K) of tunnelling, which was calculated again with the walls' scattering added to the modes' widths.", "Tunnelling isn't calculated again for the mean values without four-phonon scattering and with one isotope of each element, but is held at 0.27 W/(m K).", "By the fitted force constants, the lowest optical mode at Γ is 38 cm⁻¹, with 76% of its kinetic energy on Ba (49% on Ba2 and 26% on Ba1) and 19% on P (11% on P2); and the lowest mode of the waves that double the cell, at X, is 24 cm⁻¹, moving the atoms mostly across the wavevector, with 77% of its kinetic energy on Ba (56% on Ba2 and 21% on Ba1) and 17% on P (13% on P2). Under 40 cm⁻¹ the fit can be off by tens of cm⁻¹, and can hide a weak instability. A mode can be low because its atoms are heavy, so these shares needn't show which atom is held most loosely.", "At 600 K its phonons are strongly damped. Heat then also shifts their frequencies, which is left out, and can change the value by a third or more.", "A separate calculation of its harmonic spectrum, by frozen waves, found no imaginary mode at its own wavevectors."]}, "run_times": {"this_property": ["Drawing of randomly displaced supercells: 6 s on 4 vCPUs (Intel Xeon).", "r²SCAN+rVV10 single point, 24 runs: from 27 s (216 atoms, 1 k-point) to 6.1 min (360 atoms, 2 k-points) on 16 vCPUs, summing to 70 min.", "r²SCAN DFPT permittivity and Born charges with their ground state (72 atoms, 3×3×3 k-mesh, further k-points of its own for the field's response): 2.8 min on 16 vCPUs (Intel Xeon).", "phono3py and FourPhonon, phonon Boltzmann transport with three-phonon scattering and randomly sampled four-phonon processes, after a fit of force constants to given forces (72 atoms, 125 three-phonon q-points): 13 min on 16 vCPUs (AMD EPYC).", "Together these used 23 vCPU-hours."]}}